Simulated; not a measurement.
{"formula": "CaTaNb2O8", "space_group": "Cmmm", "property": "band gap", "method": {"name": "HSE06, without phonons or spin–orbit coupling", "program": "dft", "known_error": "We have no test on such magnets, and in our tests on 44 magnetic insulators of 3d metals HSE06 missed the measured gap by 0.7 eV on average."}, "notes": ["HSE06 with spin–orbit coupling isn't set up here for magnets.", "Spin–orbit coupling, which is left out, may change this gap.", "An atomic sphere holds only a third to three quarters of a 4d or 5d ion's spin.", "Coordinates of k are in the reciprocal axes of the conventional cell.", "The remaining notes are on the crystal's structure and ground state.", "Without a U, r²SCAN can turn an insulating oxide or halide with moments into a metal.", "r²SCAN can give a metal moments that are too large, or that the real one lacks, and can choose the wrong order."], "caution": "Some of these results are doubtful; see the notes after them.", "structure": {"cell": {"a": 6.715, "b": 6.934, "c": 6.393}, "sites": [["Ca", "2a", 0, 0, 0], ["Ta", "2d", 0, 0, 0.5], ["Nb", "4l", 0, 0.5, 0.2523], ["O", "4i", 0, 0.3267, 0], ["O", "4j", 0, 0.2904, 0.5], ["O", "8o", 0.2082, 0, 0.2829]], "relaxed_in": "r²SCAN", "starting_structure": "a calculated one from the Alexandria database"}, "values": {"band_gap_eV": 0.68, "gap_type": "direct", "valence_top_at": "zone-boundary point k = (0.5, 0.5, 0)", "conduction_bottom_at": "zone-boundary point k = (0.5, 0.5, 0)", "least_direct_gap_eV": 0.68, "band_gap_with_spin_orbit_eV": null, "sizes_of_the_largest_moments_within_atomic_spheres_μB": {"Nb": 0.23}}, "ground_state": {"method": "r²SCAN", "program": "dft", "energy_above_hull_meV_per_atom": 83, "band_gap_eV": 0.0, "band_gap_with_spin_orbit_eV": 0.0, "magnetic_order": "ferromagnetic", "kind_of_order_is_decided_in_this_method": false}, "notes_on_the_results": {"notes": ["Both edges belong to the majority spin.", "HSE06 can hold up moments and open a false gap in a compound of a 4d or 5d metal that is really a metal, as many ruthenates and molybdates are.", "The structure was relaxed as a metal's, since r²SCAN leaves it no gap.", "The remaining notes are on the crystal's structure and ground state.", "The magnetic order is undecided, since the lowest states are too close to rank with confidence."]}, "run_times": {"this_property": ["HSE06 single point with band energies, 3 runs (12 atoms, 108 k-points, bands at 5 k-points, spin-polarised): 35 to 60 s each on 16 vCPUs (AMD EPYC), summing to 2.3 min.", "PBEsol+U single point, 2 runs (12 atoms, 3×3×3 k-mesh, spin-polarised): 6 to 9 s each on 4 vCPUs (Intel Xeon).", "PBEsol+U search for the lowest filling of the orbitals (12 atoms, 3×3×3 k-mesh, spin-polarised, light settings): 66 s on 4 vCPUs (Intel Xeon).", "Together these used 42 vCPU-minutes."]}}